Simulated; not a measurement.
{"formula": "HfNb2Cr8Al", "space_group": "R3m", "property": "optical response and colour of a metal", "method": {"name": "r²SCAN", "program": "dft", "known_error": "In our tests on 21 metals, its reflectance near 633 nm missed the measured one by 4 percentage points in the median, but by 19 to 28 in copper, TiN and AuAl₂, and in an earlier test by 38 in VN."}, "notes": ["The spectrum is that of independent particles, without local fields or spin–orbit coupling. The free electrons' damping isn't calculated, but taken as 0.1 eV. The transitions between bands are smeared by 0.1 eV, and their lifetimes, which would smooth peaks and dips, are left out.", "A reflectance is a flat surface's at normal incidence, and the colour is that of its mirror reflection in daylight. They and ε are means over polarisations. The film is free-standing and has that mean ε, and the sunlight is AM1.5G. The sphere is far smaller than the wavelength, and a value for a range is a mean over photon energy.", "The lowest plasmon is taken as the first energy at which ε₁ rises through zero with an ε₂ under 2, or under 5 if that zero is sharp. The strongest peak of energy loss can lie far higher. Over 8 eV ε₁ often grazes zero, so the plasmon can be many eV wide, and another zero could have counted. Its energy hasn't been tested against measurement.", "The remaining notes are on the crystal's structure and ground state.", "r²SCAN puts the magnetic metals Cr, Fe and Co too low in energy beside many of their compounds, so one that has been made can seem unstable, most of all where that element is among its competing phases."], "structure": {"cell": {"a": 4.883, "c": 23.855}, "sites": [["Hf", "3a", 0, 0, 0], ["Nb", "3a", 0, 0, 0.1266], ["Nb", "3a", 0, 0, 0.5028], ["Cr", "3a", 0, 0, 0.3137], ["Cr", "3a", 0, 0, 0.8135], ["Cr", "9b", 0.1674, 0.8326, 0.3968], ["Cr", "9b", 0.1666, 0.8334, 0.8969], ["Al", "3a", 0, 0, 0.6259]], "relaxed_in": "r²SCAN", "starting_structure": "a calculated one, made by putting other elements into a structure from the Materials Project or the Crystallography Open Database and relaxing it with the learned potential PET-OMat"}, "values": {"unscreened_plasma_energy_of_free_electrons_eV": 3.51, "least_unscreened_plasma_energy_over_polarisations_eV": 3.21, "polarisation_of_plasmon_and_onset": "across c", "lowest_plasmon_eV": 11.74, "interband_onset_eV": null, "reflectance_percent": {"450 nm": 62, "550 nm": 65, "633 nm": 64, "650 nm": 64}, "permittivity_at_633_nm": {"ε1": 2.7, "ε2": 42}, "interband_ε2": {"0.5 eV": 71, "0.75 eV": 55, "1 eV": 45, "1.25 eV": 43, "1.5 eV": 41, "2 eV": 42, "3 eV": 21, "5 eV": 11}, "colour_CIELAB": {"L*": 84, "a*": -2, "b*": 3, "C*": 3}, "sunlight_absorbed_by_an_opaque_piece_percent": 37, "daylight_through_a_10_nm_film_percent": 10, "width_of_hyperbolic_range_eV": 0.0, "absorption_of_a_small_sphere_in_water_um2_per_um3": {"400 to 700 nm": 9.0, "700 to 1350 nm": 2.9}, "mean_interband_ε2_from_800_to_2500_nm": 50}, "ground_state": {"method": "r²SCAN", "program": "dft", "energy_above_hull_meV_per_atom": 212, "magnetic_order": "none"}, "notes_on_the_results": {"notes": ["The free electrons' plasma energy is 3.51 eV (3.7 across c and 3.2 along c). The plasmon is given for light polarised across c, where the crystal conducts best. That polarisation's ε₁ first rises through zero at 0.46 eV, but with an ε₂ of 74 that is too damped to count as a plasmon. The lowest zero that is sharp, or has little loss, is the plasmon at 11.74 eV.", "For light polarised across c, the ε₂ of the transitions between bands is already over 1 at 0.3 eV, the lowest energy that is looked at, so no onset is given. A clear window, in which it stays under 1 just above the plasmon, is looked for only where the plasmon lies under 5 eV.", "The absorption of a small sphere of it in water has no strong, clear peak between 0.5 and 5 eV, but rises to 43 μm² per μm³ by 5 eV. The sphere's plasmon needs ε₁ near −3.5 and a small ε₂.", "From 0.47 eV to 0.70 eV, ε₁ is negative for one polarisation and positive for another, and that is the widest of several such stretches. But to count as hyperbolic it has to be larger in size than ε₂ in both, and no such range is 0.05 eV wide. Within that stretch it comes nearest at 0.56 eV, where ε is 8.0 + 74i across c and −9.1 + 82i along c."]}, "run_times": {"this_property": ["r²SCAN single point with independent-particle optics (12 atoms, 392 k-points, 192 bands, k·p interpolation between the k-points): 3.2 min on 4 vCPUs (Intel Xeon)."]}}